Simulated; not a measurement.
{"formula": "PdCu4Au5", "space_group": "P4/mmm", "property": "relaxed structure and formation energy", "method": {"name": "r²SCAN", "program": "our DFT code", "known_error": "On alloys and other crystals with few anions or none in our tests, it missed measured formation enthalpies by 0.05 eV per atom and volumes by 1.5% on average. Its competing phases and elements may have used any of our builds. Put on one zero, their energies agreed within 0.13 meV per atom in nine of ten, but about one magnetic run in fifty ended in another state."}, "notes": ["A learned potential took the relaxation's first steps, and DFT finished it. No distortion of lower symmetry was looked for, except any that an order of spins or orbitals brings, so the crystal may be unstable against one.", "The values with spin–orbit coupling rest on a further run, with no atom moved. All the others leave it out. In our tests on six compounds, our DFT code and VASP differed by 0.01 eV per atom on average in the coupling's effect on the formation energy.", "The hull is built from a list of measured and predicted phases of these elements, in the same method. Most of those were relaxed by a learned potential and then loosely by DFT, which in a few left the potential's cell as it was.", "In our tests the cohesive energies of 22 transition metals missed by 0.4 eV per atom on average, and a compound carries its elements' errors in proportion.", "The states at the Fermi level are averaged over about 0.1 eV.", "A label such as Cu1 counts that element's sites, in the structure's order.", "The formation energy is relative to fcc Pd (ferromagnetic in r²SCAN, unlike the real metal; the moments lower that metal by about 10 meV per Pd atom), fcc Cu and fcc Au.", "Our list of phases has no other structure of this formula, so none was compared."], "structure": {"cell": {"a": 2.912, "c": 17.506}, "sites": [["Pd", "1a", 0, 0, 0], ["Cu", "2g", 0, 0, 0.206], ["Cu", "2g", 0, 0, 0.402], ["Au", "1d", 0.5, 0.5, 0.5], ["Au", "2h", 0.5, 0.5, 0.1099], ["Au", "2h", 0.5, 0.5, 0.3041]], "relaxed_in": "r²SCAN", "before_relaxation": {"source": "a calculated one from the Alexandria database", "space_group": "P4/mmm", "cell": {"a": 2.943, "c": 17.812}, "sites": [["Pd", "1a", 0, 0, 0], ["Cu", "2g", 0, 0, 0.2058], ["Cu", "2g", 0, 0, 0.402], ["Au", "1d", 0.5, 0.5, 0.5], ["Au", "2h", 0.5, 0.5, 0.1096], ["Au", "2h", 0.5, 0.5, 0.3041]]}}, "values": {"formation_energy_eV_per_atom": -0.075, "energy_above_hull_meV_per_atom": 9, "cohesive_energy_eV_per_atom": 3.75, "band_gap_eV": 0.0, "states_at_fermi_level_per_eV_per_atom": 0.28, "unenhanced_sommerfeld_coefficient_mJ_per_K2_per_mol_of_atoms": 0.67, "density_g_per_cm3": 15.05, "volume_Å3_per_atom": 14.85, "magnetic_order": "none", "formation_energy_with_spin_orbit_eV_per_atom": -0.086, "band_gap_with_spin_orbit_eV": 0.0, "states_at_fermi_level_with_spin_orbit_per_eV_per_atom": 0.3, "dimensions_of_bonding": 3, "is_polar": false, "nearest_neighbours_Å": {"Cu–Au": 2.66, "Pd–Au": 2.82}, "neighbours": {"Pd": "8 Au at 2.82 Å and 4 Pd at 2.91 Å [cuboctahedron]", "Cu1": "8 Au (4 at 2.66 and 4 at 2.68 Å) and 4 Cu at 2.91 Å [cuboctahedron]", "Cu2": "8 Au at 2.68 Å and 4 Cu at 2.91 Å [cuboctahedron]", "Au1": "8 Cu at 2.68 Å and 4 Au at 2.91 Å [cuboctahedron]", "Au2": "4 Cu at 2.66 Å, 4 Pd at 2.82 Å and 4 Au at 2.91 Å [cuboctahedron]", "Au3": "8 Cu at 2.68 Å and 4 Au at 2.91 Å [cuboctahedron]"}, "shortest_distances_of_other_pairs_Å": {"Pd–Cu": 3.61}, "lowest_mixture_of_other_formulas": [{"formula": "PdCu3Au2", "space_group": "P4/nmm", "share_of_atoms": 0.514, "formation_energy_eV_per_atom": -0.115, "structure_is_from": "our own calculations"}, {"formula": "CuAu2", "space_group": "I4/mmm", "share_of_atoms": 0.429, "formation_energy_eV_per_atom": -0.046, "structure_is_from": "Alexandria"}, {"formula": "PdAu3", "space_group": "I4/mmm", "share_of_atoms": 0.057, "formation_energy_eV_per_atom": -0.092, "structure_is_from": "the Materials Project"}], "energy_above_that_mixture_meV_per_atom": 9}, "notes_on_the_results": {"notes": ["The relaxed crystal is itself among the listed phases, one from Alexandria.", "No lower state came from starting with parallel or opposed spins."]}, "run_times": {"relaxation_and_ground_state": ["The learned potential PET-MAD, first guess at the structure, which DFT may not use (10 atoms): 9 s on 4 vCPUs (Intel Xeon).", "Our DFT code, r²SCAN single point, 9 runs: from 11 s (10 atoms, 64 k-points, spin-polarised) to 36 s (20 atoms, 100 k-points, spin-polarised, light settings) on 4 vCPUs (AMD EPYC), summing to 2.5 min.", "Our DFT code, r²SCAN single point, 3 runs (20 atoms, spin-polarised, light settings): from 14 s to 21 s (both of those: 144 k-points) on 16 vCPUs (AMD EPYC), summing to 50 s.", "Our DFT code, r²SCAN relaxation, 2 runs (10 atoms): 13 s (324 k-points, 9 steps) and 15 s (576 k-points, 5 steps) on 16 vCPUs (AMD EPYC).", "Our DFT code, r²SCAN single point with band energies (10 atoms, 392 k-points, bands at 169 k-points): 13 s on 16 vCPUs (AMD EPYC).", "Our DFT code, r²SCAN single point with density of states (10 atoms, 162 k-points, 1,296-point k-mesh for the density of states): 22 s on 4 vCPUs (AMD EPYC).", "Our DFT code, r²SCAN+SOC single point with density of states (10 atoms, 162 k-points, 1,296-point k-mesh for the density of states): 29 s on 16 vCPUs (AMD EPYC).", "Together these used 44 vCPU-minutes."]}}